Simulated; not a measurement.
{"formula": "MgIn2O4", "space_group": "Fd-3m", "property": "surface energy and band edges", "of": {"face": "(1 0 0)", "termination": "half a plane of Mg, with In2O4 at 1.12 Å beneath it as cut"}, "method": {"name": "r²SCAN on a slab, with HSE06 for the band edges that are marked so", "program": "dft", "known_error": "In our tests on ten faces, ionisation energies were on average 0.4 eV off in HSE06 and 0.8 in r²SCAN, and up to 1.1 and 1.7 too low (MgO), and seven faces' affinities 0.3 and 0.4 eV off on average, and up to 0.9 and 1.2; the surface energy is untested."}, "notes": ["The band edges are the crystal's own, and leave out the face's states in the gap.", "The cut leaves half of one plane on each side, and a face that ends in a whole plane can have very different values.", "The cut breaks 10.0 In–O (2.18 Å) and 5.0 Mg–O (2.03 Å) bonds per nm², for the two new faces together.", "The slab is bare and stoichiometric. A learned potential (PET-OMat) chose its cut and starting positions, from which r²SCAN relaxed it, with its middle held. A reconstruction may have been missed.", "The remaining notes are on the crystal's structure and ground state.", "The gap in r²SCAN is typically 20 to 30% too narrow, by our tests."], "caution": "Some of these results are doubtful; see the notes after them.", "structure": {"origin_choice": 2, "cell": {"a": 8.944}, "sites": [["Mg", "8a", 0.125, 0.125, 0.125], ["In", "16d", 0.5, 0.5, 0.5], ["O", "32e", 0.2561, 0.2561, 0.2561]], "relaxed_in": "r²SCAN", "starting_structure": "a calculated one from the Alexandria database", "slab": {"atoms": 140, "thickness_A": 22.4, "surface_cell": {"a": 8.94, "b": 8.94, "gamma": 90.0}}}, "values": {"surface_energy_J_per_m2": 1.24, "ionisation_energy_eV": 6.34, "electron_affinity_eV": 3.74, "ionisation_energy_hse06_eV": 7.0, "electron_affinity_hse06_eV": 3.45, "gap_at_face_eV": 2.15, "filled_surface_states_above_valence_top_eV": 0.45, "tensile_surface_stress_averaged_over_directions_N_per_m": 0.7, "outer_atoms_move_out_from_slab_middle_A": {"Mg": -1.04}}, "ground_state": {"method": "r²SCAN", "program": "dft", "energy_above_hull_meV_per_atom": 39, "magnetic_order": "none"}, "notes_on_the_results": {"notes": ["Relaxing forms new Mg–O bonds of 2.20 Å in place of severed ones.", "It moves Mg atoms by up to 1.5 Å, so the values are of a face that has rearranged, and may no longer end as it was cut.", "The remaining notes are on the crystal's structure and ground state.", "Another structure of this formula, one from the Materials Project in space group Imma, lies 6 meV per atom below the crystal."]}, "run_times": {"this_property": ["The learned potential PET-OMat, first guess at the structure, which DFT may not use (14 atoms): 7 s on 4 vCPUs (Intel Xeon).", "The learned potential PET-OMat, screening and relaxations of candidate slabs, 3 runs (at most 128 atoms): from 58 s (1 face) to 5.5 min (8 faces) on 16 vCPUs (AMD EPYC), summing to 9.0 min.", "r²SCAN relaxation in a fixed cell, 7 runs (cell with vacuum): from 25 s (56 atoms, 6 k-points, 5 steps) to 8.8 min (168 atoms, 12 k-points, 5 steps) on 16 vCPUs (Intel Xeon), summing to 20 min.", "r²SCAN single point, 13 runs: from 20 s (56 atoms, 12 k-points, cell with vacuum) to 9.4 min (168 atoms, 25 k-points, cell with vacuum) on 16 vCPUs, summing to 36 min.", "r²SCAN single point, 5 runs: from 15 s (14 atoms, 96 k-points) to 2.5 min (14 atoms, 1,125 k-points) on 4 vCPUs (Intel Xeon), summing to 4.3 min.", "r²SCAN single point with band energies, 3 runs (cell with vacuum): from 91 s (84 atoms, 12 k-points, bands at 16 k-points) to 15 min (168 atoms, 25 k-points, bands at 14 k-points) on 16 vCPUs (Intel Xeon), summing to 20 min.", "r²SCAN single point with band energies (14 atoms, 4×4×4 k-mesh, bands at 1 k-point): 7 s on 4 vCPUs (Intel Xeon).", "HSE06 single point (14 atoms, 4×4×4 k-mesh): 12 s on 16 vCPUs (AMD EPYC).", "HSE06 single point, 3 runs (4 k-points, cell with vacuum): from 53 s (56 atoms) to 12 min (112 atoms) on 16 vCPUs (Intel Xeon), summing to 16 min.", "Together these used 27 vCPU-hours.", "These runs were for 5 cuts of its faces together."]}}